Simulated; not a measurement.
{"formula": "Sr2IrSbN", "space_group": "P4/mmm", "property": "plasma frequency and Fermi velocity", "method": {"name": "r²SCAN+rVV10", "program": "The DFT code and BoltzTraP2 26.3.1", "known_error": "In our tests on 28 metals, its plasma frequencies missed the measured ones by 13% in the median and were mostly too high, most of all in the magnets Fe and FeSn, at 1.7 and 2.6 times the measured."}, "notes": ["BoltzTraP2 interpolated the bands from 405 irreducible k-points. The sums over the Fermi surface are at 300 K, without spin–orbit coupling. The plasma frequency is Drude's, unscreened. All electrons are taken to have one mean free path λ, which isn't calculated. Correlations that make electrons heavier are left out."], "caution": "Some of these results are doubtful; see the notes after them.", "structure": {"cell": {"a": 5.707, "c": 3.702}, "sites": [["Sr", "2e", 0, 0.5, 0.5], ["Ir", "1a", 0, 0, 0], ["Sb", "1c", 0.5, 0.5, 0], ["N", "1b", 0, 0, 0.5]], "relaxed_in": "r²SCAN+rVV10", "starting_structure": "a calculated one from the Alexandria database"}, "values": {"plasma_frequency_eV": 4.9, "rms_fermi_velocity_1e5_m_per_s": 7.25, "resistivity_times_mean_free_path_1e-16_ohm_m2": 16.4, "lowest_plasma_frequency_eV": 2.09, "highest_plasma_frequency_eV": 7.96, "resistivity_times_mean_free_path_along_best_axis_1e-16_ohm_m2": 6.81, "resistivity_times_mean_free_path_along_worst_axis_1e-16_ohm_m2": 56.2}, "ground_state": {"method": "r²SCAN+rVV10", "program": "dft", "energy_above_hull_meV_per_atom": 76, "magnetic_order": "none"}, "notes_on_the_results": {"notes": ["The plasma frequency is 2.09 eV in the ab plane and 7.96 along c, with a root mean square of 4.90. On their own k-mesh, these sums have 0.42 states per eV and atom at the Fermi level.", "The resistivity times λ is 56.2 × 10⁻¹⁶ Ω m² in the ab plane and 6.81 along c, with a harmonic mean of 16.4.", "Its free electrons move almost only along one direction. Such a metal often opens a gap by a Peierls distortion, which needs a larger cell or less symmetry than the relaxation allows."]}, "run_times": {"this_property": ["r²SCAN+rVV10 single point with band energies, 2 runs (5 atoms, 350 k-points): 18 s (bands at 74 k-points) and 19 s (bands at 175 k-points) on 4 vCPUs (Intel Xeon).", "r²SCAN+rVV10 single point with band energies, 3 runs (5 atoms, 350 k-points): from 6 s (bands at 405 k-points) to 9 s (bands at 320 k-points) on 16 vCPUs (Intel Xeon), summing to 23 s.", "BoltzTraP2, band interpolation and Boltzmann transport, 3 runs (5 atoms, 4 bands): from 5 s (74 irreducible k-points) to 7 s (405 irreducible k-points) on 4 vCPUs (Intel Xeon), summing to 18 s.", "Together these used 9.8 vCPU-minutes."]}}